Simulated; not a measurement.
{"formula": "BaGa2Ge2O8", "space_group": "C2/c", "property": "Bader charges", "method": {"name": "r²SCAN, with Bader's analysis of the density", "program": "our DFT code", "known_error": "In our tests on over 100 crystals, our DFT code's and VASP's mean charges of an element differed by 0.01 e in the median, and by about 0.3 e at most, in perchlorates, where our DFT code's match a calculation with all the electrons."}, "notes": ["Sites are numbered by element in the order of the structure's list, and are given only where an element's atoms differ by 0.05 e or more.", "A Bader charge is not an oxidation state: in a salt it's usually smaller, and in an alloy it also counts how the atoms share the space.", "Our own script averages the atoms' charges, and gives any maximum of the density on a bond between two like atoms of a non-metal or metalloid to those atoms.", "The remaining notes are on the crystal's structure and ground state.", "A real form can lie above another if it is made at high pressure or temperature. DFT can also misrank two forms, as r²SCAN puts rutile above anatase, and hcp Co above bcc.", "The gap in r²SCAN is typically 20 to 30% too narrow, by our tests."], "structure": {"cell": {"a": 13.833, "b": 13.563, "c": 8.93, "beta": 101.08}, "sites": [["Ba", "8f", 0.1839, 0.2497, 0.2089], ["Ga", "8f", 0.0762, 0.1275, 0.5257], ["Ga", "8f", 0.134, 0.4319, 0.8858], ["Ge", "8f", 0.0769, 0.3651, 0.5183], ["Ge", "8f", 0.1419, 0.0706, 0.8964], ["O", "8f", 0.0501, 0.3714, 0.9937], ["O", "8f", 0.0572, 0.1218, 0.9974], ["O", "8f", 0.1043, 0.2486, 0.4527], ["O", "8f", 0.1203, 0.4357, 0.381], ["O", "8f", 0.1305, 0.0565, 0.3876], ["O", "8f", 0.1455, 0.3784, 0.7024], ["O", "8f", 0.146, 0.1237, 0.7202], ["O", "8f", 0.2487, 0.3792, 0.9973]], "relaxed_in": "r²SCAN", "starting_structure": "a measured one from the Crystallography Open Database"}, "values": {"mean_charges_e": {"Ba": 1.7, "Ga": 1.98, "Ge": 2.49, "O": -1.33}, "charges_of_unlike_sites_e": {"O1": -1.33, "O2": -1.33, "O3": -1.35, "O4": -1.31, "O5": -1.3, "O6": -1.33, "O7": -1.33, "O8": -1.36}, "mean_basin_volumes_Å3": {"Ba": 26.0, "Ga": 9.2, "Ge": 8.2, "O": 18.0}}, "ground_state": {"method": "r²SCAN", "program": "our DFT code", "energy_above_hull_meV_per_atom": 16, "magnetic_order": "none"}, "notes_on_the_results": {"notes": ["The remaining notes are on the crystal's structure and ground state.", "The crystal lies 16 meV per atom above another structure of this formula, a measured one (COD 2106905) in space group P2_1/c."]}, "run_times": {"this_property": ["Our DFT code, r²SCAN single point with Bader charges (52 atoms, 54 k-points): 55 s on 16 vCPUs (AMD EPYC)."]}}